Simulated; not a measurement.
{"fragment": "Zn(Me-amd)", "formula": "ZnC4H9N2", "abbreviations": {"Me-amd": "N,N'-dimethylacetamidinate, C4H9N2"}, "face": "Rh(111)", "about": "Part of a network of reactions for the thermal atomic layer deposition of Rh on itself. The slab was cut from the crystal at rev-vdW-DF2's lattice (a = 3.811 Å), and is 6.6 Å thick, with its lowest 50% of atoms held. In rev-vdW-DF2's tests of this slab with Cl, CO and an adatom, a finer k-mesh than the energies' moved an energy of adsorption by up to 0.01 eV (0.6%), a wider cell (where the site was the same) by 0.04 eV (2.1%), and more held layers by 0.06 eV (3.0%), where the percentages are of those energies' mean size. The clean slab has no moment in rev-vdW-DF2, but r²SCAN+rVV10 has a magnetic state that is 3 meV an atom lower, which isn't used.", "method": "Plane-wave PAW DFT. rev-vdW-DF2 made the structures and vibrations, from starts that learned potentials proposed, and r²SCAN+rVV10, optB88-vdW and RPBE are single points on those structures. optB88-vdW is close kin to rev-vdW-DF2, so their agreement shows little, and RPBE has no dispersion, so it binds large fragments too weakly. A star marks what is adsorbed. Each fragment is alone in its cell on a clean face, where a film that grows is crowded and rough. Energies are electronic, with no zero-point energy unless they say so. The slab is Rh64, with its lowest 32 atoms held, in a cell of 1.01 nm² by 25 Å, with a dipole correction. Its k-mesh is 2×2 shifted for structures and 3×3 shifted for energies, which are extrapolated from a Gaussian smearing of 0.2 eV. Each energy had a search for lower electronic states. rev-vdW-DF2's also tested for a magnet, and the other methods have spin only where it found one. Free molecules and solids were relaxed in rev-vdW-DF2 too, in cells and meshes of their own, and each method has one cutoff for them and the slab. Atoms count as bonded within 1.22 times the sum of their covalent radii plus 0.1 Å, and hollows of different stacking aren't told apart. Wavenumbers are with the slab held still, so by the reduced mass the stretch of a bond to one of its atoms is too low, by up to about half where that atom is much the lighter.", "search": "The learned potential PET-MAD relaxed 112 starts, which were made by docking it at random sites. It then tried 96 changes to the lowest. Another learned potential relaxed 144 more starts. DFT relaxed 5 of the proposed structures.", "known_errors": ["Against 9 binding energies of H, O and small molecules on Ru, Rh and Ir, derived from measurements, the mean absolute error was 0.33 eV (29% of the mean size) in rev-vdW-DF2, 0.49 (43%) in r²SCAN+rVV10, 0.33 (29%) in optB88-vdW and 0.29 (25%) in RPBE. In rev-vdW-DF2, all of them were too strong. RPBE's error is mostly that of NH₃ and two alkanes, which it binds too weakly or not at all. In rev-vdW-DF2, 7 differences between them of over 0.2 eV (0.61 on average) were 25% off, and 100% had the right sign. So rev-vdW-DF2 missed our pass mark (0.2 eV and 25%, with differences under 50% off and 85% right in sign). Trends between faces are barely tested. No measured case had a halogen, a precursor or a large ligand, or was on Mo or a compound.", "In all 26 whole reactions that were checked against tabulated enthalpies (of metal halides, carbonyls and RuO₄), all four methods put the way from the gaseous precursor to the film too far uphill, by a mean 1.6 to 1.9 eV a molecule (47% to 57% of the mean size). Their spread doesn't show this error, and how it's shared among the steps is unknown.", "A random 75 early fragments were searched again, about three times as hard and from another seed. In rev-vdW-DF2 that found a state over 0.1 eV lower (3% of a mean formation energy) in 6 of them, by at most 0.8 eV. The larger ones among them had had about 50 to 65 starts on PET-MAD, where later ones have 112."], "first_starts_that_became_something_else_on_PET-MAD": {"Zn* + Me-amd*": 2}, "formation_energy_eV": {"reaction": "Zn(solid) + 4 CH4(g) + 2 NH3(g) → Zn(Me-amd)* + 6.5 H2(g)", "rev-vdW-DF2": 2.63, "r²SCAN+rVV10": 3.01, "optB88-vdW": 2.5, "RPBE": 5.05, "range": "2.55 eV, 77% of their mean size (0.51 eV without RPBE)", "signs": "agree"}, "in_rev-vdW-DF2": {"bonded": "Zn to 3 Rh; N to 1 Rh (×2)", "bonds_to_the_slab_Å": {"Zn1–Rh(s)": [2.47, 2.47, 2.75], "N6–Rh(s)": [2.06], "N12–Rh(s)": [2.16]}, "own_bonds_Å": {"C2–N6": 1.47, "N6–C7": 1.32, "C7–C8": 1.51, "Zn1–N12": 2.18, "C7–N12": 1.37, "N12–C13": 1.47}, "bader_charge_e": 0.12, "bader_charges_e": {"Zn1": 0.45, "C2": 0.32, "N6": -1.07, "C7": 0.98, "C8": 0.02, "N12": -1.06, "C13": 0.3}, "work_function_eV": {"clean": 5.43, "with_it": 3.8}, "d_band_centre_of_the_bonded_atoms_when_clean_eV": -1.77, "largest_move_of_a_slab_atom_Å": 0.13, "wavenumbers_cm-1": "45 61 92 98 114 128 150 187 208 223 238 241 270 324 367 431 513 529 606 796 944 997 1013 1069 1079 1095 1115 1124 1302 1350 1367 1389 1400 1415 1419 1427 1438 1455 1502 2880 2887 2943 2944 2948 2970 2972 3012 3079", "poses_and_their_eV_above_it_on_the_structures_mesh": [["Zn to 3 Rh; N to 1 Rh (×2)", 0.0], ["Zn to 3 Rh; N to 1 Rh; C to 1 Rh; N to 2 Rh", 0.1], ["Zn to 3 Rh; N to 2 Rh; C to 1 Rh", 0.15], ["Zn to 3 Rh; N to 1 Rh (×2); C to 1 Rh", 0.36]], "structure_Å": "Zn1 0.00 0.00 1.98; C2 -0.05 -4.39 2.90; H3 0.86 -4.72 2.37; H4 -0.74 -5.25 2.93; H5 0.25 -4.12 3.93; N6 -0.62 -3.26 2.18; C7 -1.44 -2.44 2.82; C8 -2.02 -2.81 4.16; H9 -1.84 -3.86 4.40; H10 -3.10 -2.65 4.15; H11 -1.60 -2.19 4.97; N12 -1.78 -1.22 2.28; C13 -2.83 -0.45 2.95; H14 -2.86 0.55 2.50; H15 -2.64 -0.34 4.03; H16 -3.83 -0.91 2.79; Rh(s) -1.77 -1.00 0.13; Rh(s) 1.04 -1.02 -0.01; Rh(s) -0.41 1.42 0.00; Rh(s) -0.39 -3.31 0.13"}, "run_times": ["a search for a fragment's poses with the learned potential PET-MAD (80 atoms): 688 s on 16 vCPUs (AMD EPYC).", "relaxations with a learned potential, and not DFT (80 atoms): 10 s on one shared H100.", "rev-vdW-DF2 relaxation of a slab, 6 runs (64 to 80 atoms): 27 to 227 s each on 16 vCPUs (AMD EPYC, Intel Xeon).", "rev-vdW-DF2 single point on a slab, with a search for lower electronic states, 4 runs (64 to 80 atoms): 18 to 622 s each on 16 vCPUs (AMD EPYC, Intel Xeon).", "r²SCAN+rVV10 single point on a slab, with a search for lower electronic states, 2 runs (64 to 80 atoms): 101 to 196 s each on 16 vCPUs (AMD EPYC).", "optB88-vdW single point on a slab, with a search for lower electronic states, 2 runs (64 to 80 atoms): 40 to 79 s each on 16 vCPUs (AMD EPYC, Intel Xeon).", "RPBE single point on a slab, with a search for lower electronic states, 2 runs (64 to 80 atoms): 29 to 83 s each on 16 vCPUs (AMD EPYC).", "rev-vdW-DF2 force constants of an adsorbate by finite differences in the DFT code, 3 runs (80 atoms): 413 to 550 s each on 16 vCPUs (AMD EPYC)."]}